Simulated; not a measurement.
{"formula": "PtSnBi3", "space_group": "C2/m", "property": "optical response and colour of a metal", "method": {"name": "r²SCAN+rVV10", "program": "dft", "known_error": "In our tests on 21 metals, its reflectance near 633 nm missed the measured one by 4 percentage points in the median, but by 19 to 28 in copper, TiN and AuAl₂, and in an earlier test by 38 in VN."}, "notes": ["The spectrum is that of independent particles, without local fields or spin–orbit coupling. The free electrons' damping isn't calculated, but taken as 0.1 eV. The transitions between bands are smeared by 0.1 eV, and their lifetimes, which would smooth peaks and dips, are left out.", "A reflectance is a flat surface's at normal incidence, and the colour is that of its mirror reflection in daylight. They and ε are means over polarisations. The film is free-standing and has that mean ε, and the sunlight is AM1.5G. The sphere is far smaller than the wavelength, and a value for a range is a mean over photon energy.", "Local fields would change ε most for light polarised perpendicular to its layers.", "The lowest plasmon is taken as the first energy at which ε₁ rises through zero with an ε₂ under 2, or under 5 if that zero is sharp. The strongest peak of energy loss can lie far higher. Over 8 eV ε₁ often grazes zero, so the plasmon can be many eV wide, and another zero could have counted. Its energy hasn't been tested against measurement."], "values": {"unscreened_plasma_energy_of_free_electrons_eV": 3.57, "least_unscreened_plasma_energy_over_polarisations_eV": 3.32, "polarisation_of_plasmon_and_onset": "in the direction in which the crystal conducts best", "lowest_plasmon_eV": 13.73, "interband_onset_eV": null, "reflectance_percent": {"450 nm": 66, "550 nm": 67, "633 nm": 67, "650 nm": 66}, "permittivity_at_633_nm": {"ε1": -8.3, "ε2": 36}, "interband_ε2": {"0.5 eV": 70, "0.75 eV": 58, "1 eV": 42, "1.25 eV": 41, "1.5 eV": 45, "2 eV": 34, "3 eV": 15, "5 eV": 6.7}, "plasmonic_quality_−ε1/ε2_at_633_nm": 0.23, "colour_CIELAB": {"L*": 85, "a*": 0, "b*": 1, "C*": 1}, "sunlight_absorbed_by_an_opaque_piece_percent": 34, "daylight_through_a_10_nm_film_percent": 14, "width_of_hyperbolic_range_eV": 0.0, "absorption_of_a_small_sphere_in_water_um2_per_um3": {"400 to 700 nm": 11, "700 to 1350 nm": 3.2}, "mean_interband_ε2_from_800_to_2500_nm": 49}, "structure": {"cell": {"a": 10.541, "b": 8.575, "c": 6.986, "beta": 115.16}, "sites": [["Pt", "4i", 0.2058, 0, 0.0209], ["Sn", "4i", 0.0649, 0, 0.2614], ["Bi", "4i", 0.4819, 0, 0.7734], ["Bi", "8j", 0.1837, 0.2324, 0.7248]], "relaxed_in": "r²SCAN+rVV10", "starting_structure": "a calculated one from the Alexandria database"}, "ground_state": {"method": "r²SCAN+rVV10", "program": "dft", "energy_above_hull_meV_per_atom": 153, "magnetic_order": "none"}, "notes_on_the_results": {"notes": ["The free electrons' plasma energy is 3.57 eV (3.9 at 14° from c, 3.5 at 11° from a and 3.3 along b). The plasmon is given for light polarised in the direction in which the crystal conducts best. That polarisation's ε₁ first rises through zero at 0.58 eV, but with an ε₂ of 58 that is too damped to count as a plasmon. The lowest zero that is sharp, or has little loss, is the plasmon at 13.73 eV.", "For light polarised in the direction in which the crystal conducts best, the ε₂ of the transitions between bands is already over 1 at 0.3 eV, the lowest energy that is looked at, so no onset is given. A clear window, in which it stays under 1 just above the plasmon, is looked for only where the plasmon lies under 5 eV.", "At 633 nm, depending on the polarisation, the reflectance runs from 65 to 68%, a contrast of 3 points.", "The absorption of a small sphere of it in water has no strong, clear peak between 0.5 and 5 eV, but rises to 77 μm² per μm³ by 5 eV. The sphere's plasmon needs ε₁ near −3.5 and a small ε₂.", "From 0.57 eV to 1.18 eV, ε₁ is negative for one polarisation and positive for another, and that is the widest of several such stretches. But to count as hyperbolic it has to be larger in size than ε₂ in both, and no such range is 0.05 eV wide. Within that stretch it comes nearest at 0.93 eV, where ε is −8.4 + 53i at 9° from a and 6.9 + 44i along b.", "The remaining notes are on the crystal's structure and ground state.", "Spin–orbit coupling takes the ground state's density of states at the Fermi level from 0.29 to 0.37 per eV per atom."]}, "run_times": {"this_property": ["r²SCAN+rVV10 single point with independent-particle optics (10 atoms, 245 k-points, 166 bands, k·p interpolation between the k-points): 86 s on 16 vCPUs (Intel Xeon)."]}}